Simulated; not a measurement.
{"formula": "RbP4N7", "space_group": "Pnma", "property": "spin–orbit splittings at the band edges", "method": {"name": "r²SCAN with spin–orbit coupling", "program": "dft", "known_error": "In our tests on 11 semiconductors with no atom heavier than tellurium, r²SCAN's split-off energies were typically 5% under the measured ones (in Carrier and Wei, arXiv:cond-mat/0403409), while its gaps are usually too narrow, and its spin splittings have had only one test against measurement (Sakano et al., arXiv:1205.3005)."}, "notes": ["The bands, and so the gap, were made self-consistent with spin–orbit coupling, with no atom moved.", "The crystal has an inversion, which with time reversal keeps every level twofold, so no band's spins are split.", "Coordinates of k are in the reciprocal axes of the conventional cell.", "The remaining notes are on the crystal's structure and ground state.", "The gap in r²SCAN is typically 20 to 30% too narrow, by our tests."], "caution": "The crystal's structure or ground state is in some doubt; see the notes after the results.", "structure": {"cell": {"a": 9.913, "b": 12.34, "c": 4.695}, "sites": [["Rb", "4c", 0.1476, 0.25, 0.2273], ["P", "8d", 0.0885, 0.6301, 0.2143], ["P", "8d", 0.1567, 0.4999, 0.7217], ["N", "4c", 0.3714, 0.25, 0.7967], ["N", "8d", 0.0601, 0.1005, 0.6802], ["N", "8d", 0.1137, 0.6059, 0.8842], ["N", "8d", 0.2004, 0.5439, 0.3863]], "relaxed_in": "r²SCAN", "starting_structure": "a calculated one from the Materials Project"}, "values": {"r²SCAN_gap_without_the_coupling_eV": 4.44, "r²SCAN_gap_with_the_coupling_eV": 4.44, "valence_top_at": "zone-boundary point k = (0.5, 0, 0.5)", "conduction_bottom_at": "near k = (0, 0, 0.33)", "valence_spin_splitting_meV": 0, "valence_spin_splitting_coefficient_α_eV_Å": 0, "conduction_spin_splitting_meV": 0, "conduction_spin_splitting_coefficient_α_eV_Å": 0}, "ground_state": {"method": "r²SCAN", "program": "dft", "energy_above_hull_meV_per_atom": 0, "magnetic_order": "none"}, "notes_on_the_results": {"notes": ["Without the coupling, neither edge is a threefold level that lies clear of the other bands, so no split-off energy is given.", "The remaining notes are on the crystal's structure and ground state.", "Learned potentials relaxed some other structures of this formula and put them higher, and DFT didn't calculate them, so one may still be lower."]}, "run_times": {"this_property": ["r²SCAN+SOC single point with band energies (48 atoms, 16 k-points, with a search for the band edges over many further k-points): 43 s on 16 vCPUs (AMD EPYC)."]}}